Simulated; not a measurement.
{"formula": "V3C2As", "space_group": "P6_3/mmc", "property": "orbital make-up of the electronic states", "method": {"name": "r²SCAN, with Löwdin's projections of the states", "program": "our DFT code", "known_error": "In our tests on 61 crystals, our DFT code and VASP agreed within 0.05 eV on a centre and 1 point on a share nine times in ten, but another choice of orbitals often changes a share by 10 to 60% of itself, and typically moves a centre by 0.1 eV, or by 0.3 for an early metal's d and 0.7 for a metal's p."}, "notes": ["Our DFT code projects the states on free atoms' orbitals, made orthogonal by Löwdin's method, and our own script averages over energy, so counts and shares are approximate.", "A shell's centre is the mean energy of the middle 80% of its filled states, over all its element's atoms, and its marks are the means around their 10% and 90% points. Its count includes its share of the bonds, so a formally empty shell has one too.", "Energies are from the Fermi level, and states are counted down to −17 eV. A shell may have gaps between its marks, so its centre is a mean and needn't be a level. Weight in a distant band can pull a mark far out, and the centre too.", "Densities of states are of both spins, and are converged to about 5%, except beside narrow peaks and in dips. Those at the Fermi level are averaged over about 0.1 eV, so beside a steep edge they take in its tail.", "The rest of the states lies in shells that aren't named, such as most elements' outer s, or in no orbital, as between the atoms. Most metals' empty p shells aren't projected on, so their neighbours' counts and shares take in part of that weight."], "caution": "The crystal's structure or ground state is in some doubt; see the notes after the results.", "structure": {"cell": {"a": 3.042, "c": 16.199}, "sites": [["V", "2a", 0, 0, 0], ["V", "4f", "1/3", "2/3", 0.1355], ["C", "4f", "1/3", "2/3", 0.5743], ["As", "2b", 0, 0, 0.25]], "relaxed_in": "r²SCAN", "starting_structure": "a calculated one from the Open Quantum Materials Database"}, "values": {"filled_shells": {"V 3d": {"electrons_per_atom": 3.9, "centre_eV": -3.26, "lower_mark_eV": -7.7, "upper_mark_eV": -0.4}, "C 2p": {"electrons_per_atom": 3.3, "centre_eV": -4.7, "lower_mark_eV": -6.5, "upper_mark_eV": -3.1}, "As 4s": {"electrons_per_atom": 1.6, "centre_eV": -12.04, "lower_mark_eV": -14.1, "upper_mark_eV": -7.7}, "As 4p": {"electrons_per_atom": 3.6, "centre_eV": -4.42, "lower_mark_eV": -7.7, "upper_mark_eV": -1.4}}, "states_at_the_fermi_level_per_eV_per_atom": 0.65, "mean_states_per_eV_per_atom_in_ranges_from_the_fermi_level": {"−1.5 to 0 eV": 0.45, "−0.3 to 0 eV": 0.58, "0 to 0.3 eV": 0.74, "0 to 1.5 eV": 1.02}, "shares_at_the_fermi_level_percent": {"V 3d": 89, "C 2p": 4, "As 4p": 4, "As 4s": 1, "the rest": 2}, "states_at_the_fermi_level_per_eV_per_atom_of_its_element": {"V 3d": 1.17, "C 2p": 0.085, "As 4s": 0.026, "As 4p": 0.14}}, "ground_state": {"method": "r²SCAN", "program": "our DFT code", "energy_above_hull_meV_per_atom": 62, "magnetic_order": "ferromagnetic", "kind_of_order_is_decided_in_this_method": false}, "notes_on_the_results": {"notes": ["Within 1.5 eV of the Fermi level the density of states, per eV and atom and averaged over about 0.1 eV, is highest (1.50) at +1.10 eV. Within 1.5 eV of the Fermi level it is lowest (0.30) at −0.70 eV.", "The remaining notes are on the crystal's structure and ground state.", "The magnetic order is undecided, since the lowest states are too close to rank with confidence. DFT often gives a metal weak moments that the real one lacks, so this one's may not be real."]}, "run_times": {"this_property": ["Our DFT code, r²SCAN single point with density of states (12 atoms, 507 k-points, 2,500-point k-mesh for the density of states, spin-polarised): 33 s on 16 vCPUs (AMD EPYC)."]}}